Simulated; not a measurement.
{"formula": "Y6FeSi2S14", "space_group": "P3", "property": "piezoelectric response", "method": {"name": "r²SCAN, from the Berry phases and stresses of strained cells, the Born charges and the vibrations at Γ, at 0 K, with those charges from Berry phases, and with the electronic permittivity in HSE06, in its magnetic order and averaged over that order's domains", "program": "dft", "known_error": "In our tests of r²SCAN on three crystals like wurtzite, d₃₃ was 2 to 20% from the measured one, and a soft crystal's coefficients, or those whose electrons' and atoms' parts largely cancel, can be much further off; none of those tests was on a magnet."}, "notes": ["Perturbation theory here doesn't take r²SCAN with spin, so the electronic permittivity, on which k² and g rest in part, is HSE06's. In our tests HSE06's electronic permittivity was 5% below the measured one in MnO, and 7 to 25% below PBEsol+U's in four oxides.", "The coefficients are the independent ones of one structural domain, in Voigt's notation, with x along a and y in the plane of a and b. e is for a held strain, and d for a free crystal. Both change sign in the inverted crystal.", "The remaining notes are on the crystal's structure and ground state.", "r²SCAN can choose the wrong magnetic order, or give one to a crystal that really has none."], "caution": "The crystal's structure or ground state is in some doubt; see the notes after the results.", "values": {"largest_longitudinal_e_C_per_m2": 1.98, "largest_longitudinal_d_pC_per_N": 60.4, "largest_shear_d_pC_per_N": 66.4, "size_of_hydrostatic_d_pC_per_N": 12.1, "largest_longitudinal_g_mV_m_per_N": 190, "largest_thickness_coupling_k2_percent": 22.1, "largest_shear_thickness_coupling_k2_percent": 28.1, "largest_clamped_film_e31f_C_per_m2": 2.0, "largest_harvesting_figure_GPa": 17.8, "e_C_per_m2": {"e11": -0.02, "e14": 0.02, "e15": 0.23, "e22": -0.01, "e31": 0.53, "e33": -1.98}, "d_pC_per_N": {"d11": -0.3, "d14": 0.4, "d15": 5.4, "d22": -0.2, "d31": 24.2, "d33": -60.4}, "elastic_constants_GPa": {"C11": 117, "C12": 52.0, "C13": 58.8, "C33": 79.8, "C44": 44.0, "C14": -1.4, "C15": 1.0}}, "structure": {"cell": {"a": 9.82, "c": 5.695}, "sites": [["Y", "3d", 0.1311, 0.358, 0], ["Y", "3d", 0.356, 0.2253, 0.4982], ["Fe", "1a", 0, 0, 0.7859], ["Si", "1b", "1/3", "2/3", 0.4159], ["Si", "1c", "2/3", "1/3", 0.9094], ["S", "1b", "1/3", "2/3", 0.7841], ["S", "1c", "2/3", "1/3", 0.278], ["S", "3d", 0.0927, 0.2463, 0.5449], ["S", "3d", 0.1057, 0.5832, 0.2678], ["S", "3d", 0.2478, 0.1568, 0.0244], ["S", "3d", 0.5233, 0.1057, 0.7617]], "relaxed_in": "r²SCAN", "starting_structure": "a calculated one from the Materials Project"}, "ground_state": {"method": "r²SCAN", "program": "dft", "energy_above_hull_meV_per_atom": 0, "magnetic_order": "antiferromagnetic", "kind_of_order_is_decided_in_this_method": false}, "notes_on_the_results": {"notes": ["The longitudinal e is largest in size along c, at −1.98 C/m². Of that, −0.16 comes from the electrons with the atoms held, and −1.82 from the atoms' shifts.", "A plate's most nearly longitudinal thickness vibration has a coupling k² of up to 22.1%, with the plate's normal along c. Along it, the static permittivity with the cell held is 19.5, and the stiffness against stretching is 80 GPa. A shear thickness vibration's k² is up to 28.1%, with the normal along (x, y, z) = (0.41, 0.41, 0.82). Its motion is along (x, y, z) = (−0.54, −0.52, 0.66), with an e of 1.10 C/m² in size and a stiffness at zero field of 19.7 GPa. The static permittivity along that normal is 17.8.", "In a film that its substrate holds in the plane, the transverse coefficient e₃₁,f, which is the charge on its faces for a stretch in the plane, is up to 2.00 C/m² in size, with the film's normal along (x, y, z) = (0.12, 0.00, 0.99). With that normal, e₃₁,f is +1.99 C/m² for a stretch along (x, y, z) = (0.15, 0.99, −0.02), against +1.93 for one across that. Of the +1.99, +0.16 comes from the electrons with the atoms held, and +1.83 from the atoms' shifts. The harvesting figure e₃₁,f²/ε is up to 17.8 GPa, with the normal along (x, y, z) = (0.05, 0.00, 1.00), where the film's relative permittivity is 25.1.", "In size, the largest longitudinal d is 60.4 pC/N, along c. The largest voltage coefficient g of a plate with electrodes on its faces, which is d over the free crystal's permittivity, both along its normal, is 190 mV m/N, along c. The largest shear coefficient of any cut is 66.4 pC/N in size, with the field along (x, y, z) = (−0.57, 0.00, 0.82), and the shear in a plane that contains the field. The hydrostatic coefficient, which is the polarisation that an equal pressure on all sides gives, is 12.1 pC/N in size. For a field along the polar axis, in whichever sense gives the larger result, the least of the three principal strain coefficients is −26.5 pC/N.", "A comparison in PBEsol, with a U of 3.5 eV on Fe, on the crystal relaxed again, gave no result. One of its runs stopped before its end. That relaxation, and any run in PBEsol with phonons or Berry phases, count in this record's times, but not in its values.", "The remaining notes are on the crystal's structure and ground state.", "The magnetic order is undecided, since the lowest states are too close to rank with confidence.", "A distortion to a lower symmetry strains the crystal by up to 0.4% and shifts atoms by up to 0.04 Å, which is averaged out in the structure that is given.", "Without a U, the gap in r²SCAN of a compound with moments on an open d shell can be several times too narrow."]}, "run_times": {"this_property": ["r²SCAN finite-difference Γ-point phonons with their ground state (46 atoms, 24 k-points, spin-polarised): 2.4 h on 16 vCPUs (AMD EPYC).", "r²SCAN single point with Berry-phase polarisation, 152 runs (46 atoms, spin-polarised): from 1.7 min (4×4×4 k-mesh) to 11 min (80 k-points) on 16 vCPUs, summing to 11 h.", "HSE06 single point (46 atoms, 12 k-points, spin-polarised): 3.5 min on 16 vCPUs (AMD EPYC).", "HSE06 DFPT permittivity and Born charges with their ground state (46 atoms, 12 k-points, further k-points of its own for the field's response, spin-polarised): 76 min on 32 vCPUs (Intel Xeon).", "PBEsol+U single point, 3 runs (46 atoms, spin-polarised): from 14 s (12 k-points) to 3.6 min (48 k-points) on 16 vCPUs, summing to 4.2 min.", "PBEsol+U search for the lowest filling of the orbitals (46 atoms, 4 k-points, spin-polarised, light settings): 2.5 min on 4 vCPUs (Intel Xeon).", "PBEsol+U relaxation (46 atoms, 12 k-points, spin-polarised, 6 steps): 36 s on 16 vCPUs (AMD EPYC).", "PBEsol+U single point with band energies, 3 runs (46 atoms, 48 k-points, spin-polarised): from 91 s (bands at 15 k-points) to 5.1 min (bands at 82 k-points) on 16 vCPUs (Intel Xeon), summing to 11 min.", "PBEsol+U DFPT Γ-point phonons, permittivity and Born charges with their ground state, unfinished (46 atoms, 3×3×3 k-mesh, spin-polarised): 20 h on 16 vCPUs (Intel Xeon).", "Together these used 582 vCPU-hours."]}}